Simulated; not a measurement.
{"material": "amorphous SiO₂/largely crystalline HfO₂ with an oxide layer of 75% Ge and 25% Zr", "family": "dipole layers between amorphous silica and largely crystalline hafnia", "design": {"dopant": "Zr", "codopant": "Ge", "share": 75}, "added_cations_1e14_per_cm2": {"Ge": 5.44, "Zr": 1.81}, "method": "Learned potentials made this structure. NEP89 quenched the two films, and PET-MAD relaxed them, and then, with every mass set to 25 u, melted the middle of the stack at 5000 K, held it at 3200 K for 4.5 ps, cooled it to 1400 K in 9 ps and then to 100 K, and relaxed it. r²SCAN at 500 eV (PAW, Γ point, dipole correction) then relaxed it for up to 12 steps, towards 0.12 eV/Å. Atoms tagged 0 stayed where the potentials put them, and those tagged 2 moved as one body. The undoped stacks' and crystalline oxides' values were calculated beforehand in the DFT code, with the same PAW files. A threshold shift is the vacuum step of a blank, which is the same stack with a layer of HfO₂, less this stack's.", "check_against_measurements": "This method missed its check: for six elements, differences between mean shifts were 0.32 V off, where 0.25 was allowed and predicting no change gives 0.44. That supports a large change's direction, and not its size. The other quantities are unchecked. No measured shift was compared for Ge. No measured shift was compared for Zr.", "limits": "There is no silicon channel, gate metal or fixed charge, and the layer was put at the interface by hand. The potentials have no explicit long-range electrostatics. PET-MAD's energies favour large dipoles more than r²SCAN's do, so it probably exaggerates differences between layers. The slab's free faces can set its gap. The melt's height is fixed by an assumed volume for each oxide, which the added thickness mostly repeats.", "note": "This is one small glass. Its step scatters from glass to glass by 0.6 to 1.2 V, depending on the layer, so only the mean of many is a prediction. A state's shares are as the DFT code divides it among the atoms, and another division would give other shares.", "zero_of_the_shifts": "The blank only adds HfO₂ to HfO₂, which should shift nothing, yet its vacuum step lies 0.26 ± 0.05 V from that of the stack with no layer, for an unknown cause. So the zero of these shifts is unsure by about that much, and those from the blank were mostly more negative than the measured ones. This layer's mean shift is negative from the blank and positive from the stack with no layer, so the calculation doesn't show which way it moves a threshold.", "threshold_shift_of_all_cells_V": {"mean": -0.076, "standard_error": 0.07, "cells": 124, "mean_from_the_stack_with_no_layer": 0.179}, "r2SCAN": {"vacuum_step_hafnia_less_silica_eV": -0.989, "slab_gap_eV": 3.659, "highest_filled_state_shares": {"O": 0.95, "Si": 0.0, "Hf": 0.04, "Zr": 0.0, "Ge": 0.0}, "lowest_empty_state_shares": {"O": 0.52, "Si": 0.03, "Hf": 0.07, "Zr": 0.14, "Ge": 0.24}, "threshold_shift_V": -0.428, "largest_force_left_eV_per_angstrom": 0.065, "dopants": {"Ge": {"effective_coordination_number": 3.96, "oxygen_bond_angstrom": 1.749, "share_of_its_oxygens_on_Si": 0.45, "share_of_its_oxygens_on_Hf": 0.45}, "Zr": {"effective_coordination_number": 4.91, "oxygen_bond_angstrom": 2.052, "share_of_its_oxygens_on_Si": 0.27, "share_of_its_oxygens_on_Hf": 0.64}}, "Si_O_Si_bridges": 41, "oxygens_on_one_Si": 14, "O_O_bonds": 0}, "structure_from_the_learned_potentials": {"cell_angstrom": [10.5, 10.5, 30.0], "elements": "O O O O O O Si O O O O O Si Si O O Si O O Si O O Si Si O O O Si O Si Si O O O O O Si O O O Si O O Si Si Si O Si Si Si Si Si O O Si Si O O O O O Si O O Si O O O O O O O Hf O Hf Hf O Hf Hf Hf O Hf O O O O O O O Hf Hf O Hf Hf O O O O Hf O O O Hf O O O O Hf O O O O O Hf O O O Hf Hf Hf O Hf O O O Hf Hf O O O O O O O O O O Hf Hf O O O Hf O O O Zr O O O O O O O O O O Ge O Ge Ge O Ge Ge O O Zr Ge", "tags": "110111010000111101000011111101010110011010100010111110011111100110000001211121212222122121212111212211212112111221112111122221221122122221211122111111111111111111111111", "positions_angstrom": [[10.238, 6.124, 11.908], [5.266, 9.883, 13.376], [5.738, 10.232, 6.592], [0.298, 3.522, 16.338], [0.193, 0.347, 12.165], [5.668, 8.229, 11.1], [6.43, 6.566, 7.821], [8.896, 2.055, 13.296], [1.25, 0.537, 7.706], [0.655, 1.933, 5.585], [3.642, 8.702, 7.031], [6.142, 5.999, 9.342], [5.074, 2.029, 11.489], [5.167, 6.874, 10.308], [10.046, 1.338, 9.395], [9.124, 7.157, 13.997], [0.728, 7.141, 8.222], [2.266, 1.92, 9.708], [9.621, 7.134, 5.675], [8.644, 1.46, 8.56], [10.139, 5.967, 7.979], [3.02, 0.403, 5.913], [3.649, 6.141, 12.554], [9.954, 9.946, 16.268], [9.1, 4.567, 13.764], [7.836, 3.941, 11.609], [1.072, 8.376, 12.161], [8.144, 3.442, 13.122], [0.461, 9.756, 5.48], [7.624, 7.285, 14.559], [0.999, 1.764, 8.742], [4.771, 5.796, 11.438], [2.16, 6.698, 7.569], [0.902, 7.28, 9.805], [5.416, 3.208, 10.374], [4.944, 6.432, 7.106], [1.363, 0.512, 6.089], [7.768, 2.587, 9.301], [7.525, 8.557, 15.51], [7.773, 0.113, 8.334], [3.195, 0.572, 9.822], [8.379, 9.39, 6.163], [6.77, 3.614, 14.097], [7.14, 9.61, 7.22], [4.124, 10.233, 6.97], [3.674, 7.267, 7.741], [3.256, 9.218, 15.31], [10.28, 2.947, 6.57], [1.006, 6.976, 11.361], [9.959, 5.888, 13.472], [1.496, 9.908, 11.897], [7.011, 2.932, 10.64], [0.036, 0.163, 19.549], [0.056, 8.493, 7.626], [9.87, 8.713, 6.174], [5.386, 8.394, 12.709], [9.534, 10.368, 14.781], [2.263, 6.06, 11.752], [4.342, 2.598, 12.769], [8.621, 10.108, 17.344], [7.294, 7.727, 18.338], [9.252, 5.818, 6.623], [8.962, 2.128, 7.108], [3.952, 7.676, 13.013], [6.97, 4.403, 15.562], [9.746, 4.379, 5.979], [3.961, 7.389, 9.337], [6.796, 8.162, 7.884], [7.65, 5.815, 7.028], [4.055, 0.388, 8.464], [0.745, 3.134, 7.886], [2.137, 9.963, 10.383], [5.162, 6.711, 22.99], [9.027, 4.175, 20.529], [8.412, 0.535, 19.338], [4.92, 5.217, 18.143], [5.161, 2.827, 24.463], [7.091, 8.094, 20.322], [3.411, 4.123, 24.093], [1.97, 1.806, 16.465], [1.662, 2.828, 24.466], [6.913, 9.374, 24.091], [10.412, 0.344, 22.705], [6.911, 2.874, 22.509], [8.652, 9.446, 20.635], [5.164, 8.079, 24.461], [5.161, 0.02, 24.515], [1.598, 2.232, 18.523], [3.41, 2.872, 22.508], [5.183, 0.691, 18.684], [3.412, 9.374, 24.091], [1.971, 9.393, 20.698], [6.909, 4.123, 24.093], [10.248, 5.683, 20.056], [3.949, 1.347, 20.074], [1.215, 4.247, 20.258], [3.412, 0.346, 22.701], [3.341, 0.564, 17.545], [8.66, 6.71, 22.991], [10.415, 8.124, 22.505], [1.699, 1.697, 20.936], [9.755, 5.238, 18.138], [10.412, 9.371, 24.092], [3.783, 1.442, 15.099], [3.413, 5.596, 22.704], [4.136, 9.305, 19.196], [5.108, 3.781, 20.796], [1.661, 6.71, 22.989], [10.297, 7.559, 18.933], [8.717, 6.875, 20.875], [2.687, 3.755, 15.769], [8.662, 8.078, 24.462], [8.661, 0.02, 24.52], [7.004, 3.534, 20.317], [3.534, 5.837, 19.475], [2.128, 8.444, 18.135], [10.413, 2.871, 22.511], [0.024, 2.594, 20.257], [0.07, 8.791, 20.565], [3.254, 3.386, 20.152], [0.846, 5.662, 14.303], [5.163, 1.46, 22.99], [3.413, 8.123, 22.506], [1.661, 5.269, 24.516], [5.161, 5.27, 24.518], [3.334, 7.727, 20.292], [1.662, 1.46, 22.993], [8.663, 2.829, 24.466], [4.048, 3.425, 18.327], [5.272, 7.296, 20.844], [8.658, 5.269, 24.519], [6.91, 5.596, 22.703], [1.389, 6.92, 20.863], [6.915, 8.124, 22.505], [1.661, 8.078, 24.46], [6.914, 0.348, 22.703], [1.663, 0.019, 24.518], [2.186, 0.376, 19.32], [10.411, 4.124, 24.095], [10.346, 8.358, 16.273], [9.38, 2.345, 18.478], [6.687, 4.934, 18.947], [8.664, 1.461, 22.994], [10.409, 5.596, 22.705], [0.666, 0.308, 16.85], [6.61, 10.013, 19.542], [4.337, 3.43, 14.54], [4.689, 6.97, 17.104], [8.031, 3.555, 16.397], [1.098, 1.748, 14.578], [5.73, 9.903, 17.016], [1.62, 6.118, 16.914], [2.592, 10.468, 12.917], [8.659, 1.717, 20.91], [6.57, 7.514, 13.38], [6.677, 1.677, 11.684], [4.318, 0.747, 10.936], [0.779, 7.543, 17.479], [7.302, 5.957, 15.425], [7.205, 8.945, 17.143], [3.76, 10.414, 14.171], [6.746, 1.962, 19.027], [9.41, 3.719, 17.42], [10.276, 1.065, 13.714], [3.771, 5.157, 13.799], [5.474, 4.23, 16.152], [3.917, 8.738, 17.09], [1.324, 4.854, 15.757]]}, "structure_after_r2SCAN": {"cell_angstrom": [10.5, 10.5, 30.0], "elements": "O O O O O O Si O O O O O Si Si O O Si O O Si O O Si Si O O O Si O Si Si O O O O O Si O O O Si O O Si Si Si O Si Si Si Si Si O O Si Si O O O O O Si O O Si O O O O O O O Hf O Hf Hf O Hf Hf Hf O Hf O O O O O O O Hf Hf O Hf Hf O O O O Hf O O O Hf O O O O Hf O O O O O Hf O O O Hf Hf Hf O Hf O O O Hf Hf O O O O O O O O O O Hf Hf O O O Hf O O O Zr O O O O O O O O O O Ge O Ge Ge O Ge Ge O O Zr Ge", "tags": "110111010000111101000011111101010110011010100010111110011111100110000001211121212222122121212111212211212112111221112111122221221122122221211122111111111111111111111111", "positions_angstrom": [[10.259, 6.122, 12.077], [5.249, 9.593, 13.552], [5.738, 10.232, 6.592], [0.315, 3.393, 16.586], [0.232, 0.252, 12.395], [5.602, 8.046, 11.272], [6.43, 6.566, 7.821], [8.924, 1.88, 13.684], [1.25, 0.537, 7.706], [0.655, 1.933, 5.585], [3.642, 8.702, 7.031], [6.142, 5.999, 9.342], [5.302, 1.628, 11.72], [5.124, 6.796, 10.326], [10.049, 1.339, 9.394], [9.192, 7.019, 14.264], [0.728, 7.141, 8.222], [2.28, 1.912, 9.697], [9.621, 7.134, 5.675], [8.644, 1.46, 8.56], [10.139, 5.967, 7.979], [3.02, 0.403, 5.913], [3.647, 5.833, 12.532], [9.946, 9.797, 16.567], [9.234, 4.451, 13.899], [8.01, 3.588, 11.806], [1.164, 8.313, 12.192], [8.271, 3.289, 13.369], [0.461, 9.756, 5.48], [7.667, 7.126, 14.763], [0.999, 1.764, 8.742], [4.694, 5.62, 11.326], [2.16, 6.698, 7.569], [0.867, 7.215, 9.834], [5.542, 3.019, 10.847], [4.944, 6.432, 7.106], [1.363, 0.512, 6.089], [7.753, 2.555, 9.349], [7.479, 8.379, 15.734], [7.773, 0.113, 8.334], [3.204, 0.562, 9.849], [8.379, 9.39, 6.163], [6.877, 3.504, 14.284], [7.14, 9.61, 7.22], [4.124, 10.233, 6.97], [3.674, 7.267, 7.741], [3.295, 9.076, 15.479], [10.28, 2.947, 6.57], [1.01, 6.917, 11.405], [10.053, 5.808, 13.644], [1.548, 9.865, 12.008], [7.139, 2.661, 10.81], [-0.035, -0.021, 19.822], [0.056, 8.493, 7.626], [9.87, 8.713, 6.174], [5.398, 8.106, 12.904], [9.565, 10.179, 15.055], [2.238, 5.95, 11.775], [4.793, 1.89, 13.203], [8.586, 9.946, 17.606], [7.281, 7.566, 18.624], [9.252, 5.818, 6.623], [8.962, 2.128, 7.108], [4.053, 7.242, 13.246], [6.989, 4.25, 15.772], [9.746, 4.379, 5.979], [3.961, 7.389, 9.337], [6.796, 8.162, 7.884], [7.65, 5.815, 7.028], [4.055, 0.388, 8.464], [0.745, 3.134, 7.886], [2.111, 10.006, 10.465], [5.129, 6.578, 23.308], [8.986, 4.022, 20.815], [8.361, 0.352, 19.643], [4.838, 5.091, 18.363], [5.128, 2.694, 24.781], [7.067, 7.923, 20.629], [3.378, 3.99, 24.411], [1.995, 1.66, 16.718], [1.629, 2.695, 24.783], [6.88, 9.242, 24.408], [10.379, 0.212, 23.022], [6.878, 2.741, 22.826], [8.613, 9.283, 20.948], [5.131, 7.947, 24.779], [5.128, -0.113, 24.833], [1.582, 2.057, 18.815], [3.377, 2.74, 22.826], [5.14, 0.432, 18.966], [3.379, 9.241, 24.408], [1.932, 9.237, 20.948], [6.876, 3.991, 24.411], [10.232, 5.512, 20.365], [3.855, 1.114, 20.292], [1.189, 4.065, 20.541], [3.379, 0.213, 23.019], [3.316, 0.372, 17.785], [8.627, 6.577, 23.309], [10.382, 7.991, 22.822], [1.642, 1.511, 21.23], [9.766, 5.07, 18.432], [10.379, 9.238, 24.41], [3.752, 1.267, 15.369], [3.38, 5.463, 23.022], [4.126, 9.074, 19.42], [5.04, 3.486, 21.028], [1.628, 6.577, 23.306], [10.309, 7.385, 19.233], [8.719, 6.738, 21.183], [2.707, 3.615, 15.901], [8.629, 7.946, 24.78], [8.628, -0.112, 24.838], [6.945, 3.34, 20.574], [3.538, 5.876, 19.645], [2.067, 8.374, 18.308], [10.38, 2.738, 22.829], [-0.028, 2.43, 20.568], [0.029, 8.616, 20.878], [3.17, 3.085, 20.398], [0.94, 5.546, 14.477], [5.13, 1.328, 23.308], [3.38, 7.99, 22.824], [1.628, 5.136, 24.834], [5.128, 5.137, 24.835], [3.331, 7.61, 20.617], [1.628, 1.327, 23.31], [8.63, 2.696, 24.783], [3.88, 3.363, 18.547], [5.254, 7.148, 21.186], [8.625, 5.136, 24.837], [6.877, 5.463, 23.021], [1.362, 6.766, 21.185], [6.882, 7.991, 22.823], [1.628, 7.945, 24.778], [6.881, 0.215, 23.02], [1.63, -0.114, 24.836], [2.072, 0.163, 19.506], [10.378, 3.991, 24.412], [10.283, 8.199, 16.578], [9.344, 2.197, 18.76], [6.584, 4.743, 19.218], [8.631, 1.328, 23.312], [10.376, 5.463, 23.023], [0.654, 0.177, 17.15], [6.567, 9.81, 19.871], [4.397, 3.168, 14.699], [4.673, 6.788, 17.209], [8.047, 3.433, 16.645], [1.136, 1.544, 14.846], [5.719, 9.698, 17.293], [1.592, 5.98, 17.127], [2.671, 10.35, 13.039], [8.607, 1.555, 21.203], [6.679, 7.32, 13.515], [6.894, 1.21, 11.583], [4.332, 0.631, 10.965], [0.747, 7.378, 17.755], [7.33, 5.798, 15.626], [7.199, 8.742, 17.383], [3.801, 10.283, 14.338], [6.686, 1.747, 19.309], [9.422, 3.563, 17.69], [10.311, 0.866, 13.989], [3.759, 4.616, 13.566], [5.471, 4.046, 16.296], [3.875, 8.543, 17.281], [1.342, 4.711, 15.954]]}, "run_times": ["melt and quench of 2 cells with the learned potential PET-MAD, 64 runs (168 atoms): 2,061 to 5,232 s each on 4 vCPUs (AMD EPYC, Intel Xeon).", "r²SCAN relaxation, 128 runs (168 atoms): 105 to 713 s each on 16 vCPUs (AMD EPYC, Intel Xeon).", "HSE06 single point, 3 runs (168 atoms): 410 to 518 s each on 16 vCPUs (AMD EPYC)."]}